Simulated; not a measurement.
{"formula": "Bi3SbTe6", "space_group": "R-3m", "property": "surface energy and band edges", "of": {"face": "(0 0 0 1)", "termination": "4 Te, with Bi3Sb at 1.71 Å beneath it as cut"}, "method": {"name": "r²SCAN+rVV10 on a slab, with HSE06 for the band edges that are marked so", "program": "dft", "known_error": "In our tests on ten faces, ionisation energies were on average 0.4 eV off in HSE06 and 0.8 in r²SCAN, and up to 1.1 and 1.7 too low (MgO), and seven faces' affinities 0.3 and 0.4 eV off on average, and up to 0.9 and 1.2; the surface energy is untested."}, "notes": ["Layers, chains or molecules can stay where the learned potential left them, with forces under the limit, so the outer atoms' moves are unsure.", "The cut breaks no bond between nearest neighbours.", "The slab is bare and stoichiometric. A learned potential (PET-OMat) chose its cut and starting positions, from which r²SCAN+rVV10 relaxed it, with its middle held. A reconstruction may have been missed.", "The remaining notes are on the crystal's structure and ground state.", "The ground state's band edges weren't searched for again with spin–orbit coupling, so its gap with that may be too wide. The ground state's two gaps alone don't show whether spin–orbit coupling has inverted the bands.", "Without spin–orbit coupling, the gap in r²SCAN+rVV10 of a compound of Pb, Bi or Po can be far wider than the real one, as it is in PbTe and Bi₂Te₃.", "With spin–orbit coupling a gap in r²SCAN+rVV10 is usually too narrow, unless the bands are inverted, so it needn't be nearer the real one than the gap without."], "caution": "Some of these results are doubtful; see the notes after them.", "values": {"surface_energy_J_per_m2": 0.16, "cleavage_energy_meV_per_A2": 19.8, "ionisation_energy_eV": 5.03, "electron_affinity_eV": 4.47, "ionisation_energy_hse06_eV": 5.13, "electron_affinity_hse06_eV": 4.41, "gap_at_face_eV": 0.56, "tensile_surface_stress_averaged_over_directions_N_per_m": 0.2, "outer_atoms_move_out_from_slab_middle_A": {"Te": 0.0}}, "structure": {"cell": {"a": 8.737, "c": 31.327}, "sites": [["Bi", "18h", 0.1659, 0.8341, 0.7316], ["Sb", "6c", 0, 0, 0.3972], ["Te", "3a", 0, 0, 0], ["Te", "6c", 0, 0, 0.2126], ["Te", "9e", 0.5, 0, 0], ["Te", "18h", 0.162, 0.838, 0.5481]], "relaxed_in": "r²SCAN+rVV10", "starting_structure": "an ordered model of a disordered alloy, made by putting other elements into a structure from the Materials Project or the Crystallography Open Database and relaxing it with the learned potential PET-OMat", "slab": {"atoms": 40, "thickness_A": 20.9, "surface_cell": {"a": 8.74, "b": 8.74, "gamma": 120.0}}}, "ground_state": {"method": "r²SCAN+rVV10", "program": "dft", "energy_above_hull_meV_per_atom": 0, "magnetic_order": "none"}, "notes_on_the_results": {"notes": ["The values leave out spin–orbit coupling, which takes the crystal's gap from 0.56 to 0.15 eV, and can move both band edges. If it inverts the bands, the real face may have states that cross the gap."]}, "run_times": {"this_property": ["The learned potential PET-OMat, first guess at the structure, which DFT may not use (20 atoms): 9 s on 4 vCPUs (AMD EPYC).", "The learned potential PET-OMat, screening and relaxations of candidate slabs (at most 128 atoms, 14 faces): 8.4 min on 16 vCPUs (AMD EPYC).", "r²SCAN+rVV10 relaxation in a fixed cell, 2 runs (9 k-points, cell with vacuum, 5 steps): 14 s (20 atoms) and 21 s (40 atoms) on 16 vCPUs (AMD EPYC).", "r²SCAN+rVV10 single point, 2 runs (20 atoms, cell with vacuum): 13 s (4 k-points) and 25 s (16 k-points) on 4 vCPUs (AMD EPYC).", "r²SCAN+rVV10 single point, 2 runs: 10 s (20 atoms, 4×4×4 k-mesh) and 21 s (40 atoms, 16 k-points, cell with vacuum) on 16 vCPUs (AMD EPYC).", "r²SCAN+rVV10 single point with band energies (40 atoms, 16 k-points, bands at 7 k-points, cell with vacuum): 29 s on 16 vCPUs (AMD EPYC).", "r²SCAN+rVV10 single point with band energies, 2 runs (20 atoms, bands at 1 k-point): 13 s (25 k-points) and 21 s (36 k-points) on 4 vCPUs (AMD EPYC).", "HSE06 single point with band energies (20 atoms, 25 k-points, bands at 3 k-points): 42 s on 32 vCPUs (AMD EPYC).", "HSE06 single point (20 atoms, 4 k-points, cell with vacuum): 3.0 min on 16 vCPUs (AMD EPYC).", "Together these used 3.9 vCPU-hours."]}}